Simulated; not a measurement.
{"step": "SiCl3I* → SiCl2I* + Cl*", "face": "MnP-type RhSi(011)", "about": "Part of a network of reactions for the thermal atomic layer deposition of RhSi on itself. The slab was cut from the crystal at rev-vdW-DF2's lattice (a = 5.570, b = 3.107, c = 6.393 Å), and is 7.0 Å thick, with its lowest 50% of atoms held and Si outermost. In rev-vdW-DF2 it had the lowest surface energy of 38 endings of 9 low-index faces that aren't polar, each in its smallest cell, at chemical potentials midway between those of the film's equilibria with its two neighbouring solids. In rev-vdW-DF2's tests of this slab with Cl, CO and an adatom, a finer k-mesh than the energies' moved an energy of adsorption by up to 0.02 eV (1.2%), and more held layers by 0.05 eV (3.8%), where the percentages are of those energies' mean size. The film is taken to be this form of the crystal, though it may grow in another, or be amorphous.", "method": "Plane-wave PAW DFT in our DFT code. rev-vdW-DF2 made the structures and vibrations, from starts that learned potentials proposed, and r²SCAN+rVV10, optB88-vdW and RPBE are single points on those structures. optB88-vdW is close kin to rev-vdW-DF2, so their agreement shows little, and RPBE has no dispersion, so it binds large fragments too weakly. A star marks what is adsorbed. Each fragment is alone in its cell on a clean face, where a film that grows is crowded and rough. Energies are electronic, with no zero-point energy unless they say so. The slab is Rh48Si48, with its lowest 48 atoms held, in a cell of 1.58 nm² by 25 Å, with a dipole correction. Its k-mesh is 2×2 shifted for structures and 2×2 shifted for energies, which are extrapolated from a Gaussian smearing of 0.2 eV. Each energy had a search for lower electronic states. rev-vdW-DF2's also tested for a magnet, and the other methods have spin only where it found one. Wavenumbers are with the slab held still, so by the reduced mass the stretch of a bond to one of its atoms is too low, by up to about half where that atom is much the lighter. Reactants and products are each at their lowest found, and apart, from runs that aren't among those timed here. For a metal complex that any cycle doses, a whole silane, H2, O2, O3 and N2O, that is only among the forms in which it lands from the gas. Free molecules and solids were relaxed in rev-vdW-DF2 too, in cells and meshes of their own, and each method has one cutoff for them and the slab. Atoms count as bonded within 1.22 times the sum of their covalent radii plus 0.1 Å, and hollows of different stacking aren't told apart.", "search": "The learned potential PET-MAD began 18 scans and 40 guesses with the bonds half made, and refined the lowest, which it also tried at 24 other places. Another learned potential climbed from 32 copies of the lowest tops. DFT tried 3 of the lowest paths, and a lower one may exist. Moves between sites and conformers are taken to be faster than the step. One calculator jumped between all these structures, which is the likely cause of any warning on its trajectory's energy.", "known_errors": ["Against 15 barriers of small molecules on Ru, Rh, Ir and NiAl, derived from measurements (three are those of functionals that match molecular beams, one of them RPBE), the mean absolute error was 0.41 eV (46% of the mean size) in rev-vdW-DF2, 0.50 (55%) in r²SCAN+rVV10, 0.35 (39%) in optB88-vdW and 0.16 (18%) in RPBE. On average rev-vdW-DF2 put the 7 from the gas 0.56 eV (77%) too low, the 5 splittings on the surface 0.29 eV (31%) too low and the 3 recombinations 0.28 eV (22%) too high. In rev-vdW-DF2, 29 differences between them of over 0.2 eV (0.87 on average) were 58% off, and 86% had the right sign. So rev-vdW-DF2 missed our pass mark (0.2 eV and 25%, with differences under 50% off and 85% right in sign). RPBE met it. Trends between faces are barely tested. No measured case had a halogen, a precursor or a large ligand, or was on Mo or a silicide.", "A random 162 steps were searched again on PET-MAD alone, about three times as hard and from another seed. In rev-vdW-DF2 its top was over 0.1 eV lower (about 14% of a typical barrier) in 24, and that much higher in 11. Only 10 of the lower ones were converged saddles that lead to the products, and those were at most 0.5 eV lower.", "As a test of the program alone, VASP made r²SCAN+rVV10 single points on the same structures for 1099 steps of smaller fragments without spin. Its barriers differed from our DFT code's by a mean 0.004 eV (0.6% of their mean size), and by at most 0.03."], "outcome": "The top is a saddle that was converged on DFT's forces, with a negative curvature along its mode. DFT relaxations from its two sides gave the structures before and after it. Those could stop at 0.05 eV/Å, so either may be a shelf and no true minimum.", "top_above_the_reactants_eV": {"rev-vdW-DF2": 0.28, "r²SCAN+rVV10": 0.47, "optB88-vdW": 0.29, "RPBE": 0.45, "range": "0.19 eV, 51% of their mean size (0.19 eV without RPBE)"}, "top_above_the_free_molecule_eV": {"rev-vdW-DF2": -0.4, "r²SCAN+rVV10": -0.25, "optB88-vdW": -0.47, "RPBE": 0.7, "range": "1.17 eV, 257% of their mean size (0.22 eV without RPBE)", "signs": "differ, but only by RPBE's"}, "reaction_energy_eV": {"rev-vdW-DF2": -1.47, "r²SCAN+rVV10": -1.55, "optB88-vdW": -1.44, "RPBE": -1.16, "range": "0.39 eV, 28% of their mean size (0.11 eV without RPBE)", "signs": "agree"}, "rates": {"about": "By transition-state theory, at kT/h over the highest in free energy of the top and the two sides, with no tunnelling, diffusion or count of equivalent paths. Where two fragments meet, a constant is per site, and is to be multiplied by both coverages. The adsorbate's atoms vibrate harmonically on a rigid slab, with imaginary modes and those under 50 cm⁻¹ raised to that, which understates the entropy of what is loosely bound.", "°C": [200, 300, 400], "forward": {"rev-vdW-DF2_zero_point_change_to_the_top_eV": -0.04, "rev-vdW-DF2_prefactor_over_the_top_at_300_°C_per_s": "4.9e+12", "log10_rate_constant_per_s": {"rev-vdW-DF2": [10.1, 10.6, 10.9], "r²SCAN+rVV10": [8.1, 8.9, 9.5], "optB88-vdW": [9.9, 10.4, 10.8], "RPBE": [8.3, 9.1, 9.6], "range": [2.0, 1.7, 1.4], "range_without_RPBE": [2.0, 1.7, 1.4]}}, "backward": {"rev-vdW-DF2_zero_point_change_to_the_top_eV": -0.02, "rev-vdW-DF2_prefactor_over_the_top_at_300_°C_per_s": "7.0e+12", "log10_rate_constant_per_s": {"rev-vdW-DF2": [-5.6, -2.4, -0.1], "r²SCAN+rVV10": [-8.5, -4.8, -2.1], "optB88-vdW": [-5.5, -2.3, 0.0], "RPBE": [-4.1, -1.1, 1.0], "range": [4.4, 3.7, 3.1], "range_without_RPBE": [3.0, 2.5, 2.1]}}, "from_the_gas": {"about": "Of an ideal gas that is trapped at every collision, and then either leaves or takes this step, on 15 sites a nm².", "collisions_per_site_and_s_at_10_Pa": [5000.0, 4500.0, 4200.0], "log10_chance_per_collision": {"rev-vdW-DF2": [-0.3, -0.7, -1.0], "r²SCAN+rVV10": [-1.6, -1.9, -2.0], "optB88-vdW": [-0.1, -0.3, -0.5], "RPBE": [-11.7, -10.2, -9.1], "range": [11.6, 9.9, 8.6], "range_without_RPBE": [1.5, 1.6, 1.5]}}}, "in_rev-vdW-DF2": {"apart": {"SiCl3I*": "I to 1 Rh", "Cl*": "Cl to 1 Si", "SiCl2I*": "Si to 2 Rh; I to 1 Si"}, "along_the_path": {"before": {"eV_against_the_top_on_the_structures_mesh": -0.25, "parting_Si2–Cl4_Å": 2.06, "bonded": "I to 1 Rh"}, "top": {"eV_against_the_top_on_the_structures_mesh": 0.0, "parting_Si2–Cl4_Å": 2.3, "bonded": "Cl to 1 Si; I to 2 Rh"}, "after": {"eV_against_the_top_on_the_structures_mesh": -2.31, "parting_Si2–Cl4_Å": 3.92, "bonded": "Cl to 1 Si (×2); Si to 2 Rh; I to 2 Rh"}}, "at_the_top": {"bonds_to_the_slab_Å": {"Cl4–Si(s)": [2.37], "I5–Rh(s)": [2.76, 2.93]}, "own_bonds_Å": {"Cl1–Si2": 2.1, "Si2–Cl3": 2.09, "Si2–Cl4": 2.3, "Si2–I5": 2.89}, "bader_charge_e": -0.46, "bader_charges_e": {"Cl1": -0.72, "Si2": 1.75, "Cl3": -0.7, "Cl4": -0.68, "I5": -0.1}, "work_function_eV": {"clean": 4.84, "with_it": 5.09}, "d_band_centre_of_the_bonded_atoms_when_clean_eV": -2.06, "largest_move_of_a_slab_atom_Å": 0.13, "wavenumbers_cm-1": "37i 21 32 46 52 75 76 99 103 148 168 196 298 454 500", "structure_Å": "Cl1 0.00 0.00 3.31; Si2 1.50 1.43 3.60; Cl3 2.22 1.12 5.54; Cl4 3.24 0.44 2.45; I5 0.75 3.59 1.82; Si(s) 2.87 0.67 0.13; Rh(s) 0.10 4.86 -0.74; Rh(s) 2.14 2.88 -0.46"}}, "notes": ["SiCl3I* is taken as it lands from the gas, with no full bond from its Si to the slab. A form with one may be much lower, and may be the one in which it lands on another face.", "Past the top further bonds part, to give SiClI* + 2 Cl*, so the path doesn't end at the equation's products, and any backward rate follows only from detailed balance.", "In RPBE the reactant lies above the free molecule at this structure, so that method's rates here mean little."], "run_times": ["a search for a fragment's poses with the learned potential PET-MAD (101 atoms): 837 s on 16 vCPUs (Intel Xeon).", "a search for a step's saddles with the learned potential PET-MAD (101 atoms): 1,965 s on 16 vCPUs (AMD EPYC).", "rev-vdW-DF2 search for a saddle and its ends in our DFT code, with the learned potential PET-MAD choosing the steps, 2 runs (101 atoms): 1,525 to 1,744 s each on 16 vCPUs (Intel Xeon).", "rev-vdW-DF2 relaxation of a slab in our DFT code (96 atoms): 34 s on 16 vCPUs (AMD EPYC).", "rev-vdW-DF2 single point on a slab in our DFT code, with a search for lower electronic states, 3 runs (96 to 101 atoms): 30 to 902 s each on 16 vCPUs (AMD EPYC, Intel Xeon).", "r²SCAN+rVV10 single point on a slab in our DFT code, with a search for lower electronic states, 2 runs (96 to 101 atoms): 138 to 151 s each on 16 vCPUs (AMD EPYC).", "optB88-vdW single point on a slab in our DFT code, with a search for lower electronic states, 2 runs (96 to 101 atoms): 26 to 36 s each on 16 vCPUs (AMD EPYC).", "RPBE single point on a slab in our DFT code, with a search for lower electronic states, 2 runs (96 to 101 atoms): 19 to 27 s each on 16 vCPUs (AMD EPYC).", "searches for saddles and their ends with a learned potential, and not DFT (101 atoms): 25 s on one shared H100.", "rev-vdW-DF2 force constants of an adsorbate by finite differences in our DFT code (101 atoms): 1,994 s on 16 vCPUs (Intel Xeon)."]}